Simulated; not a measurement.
{"formula": "NiPd4Zn", "space_group": "P4/mmm", "property": "magnetic moments under pressure", "method": {"name": "r²SCAN, from cells of slightly less and more volume with the shape and atoms relaxed, at 0 K", "program": "dft", "known_error": "In our tests of r²SCAN on three strongly magnetic metals, the net moment's fall with pressure was within 12% of the measured one in two of them, but three times too small in YFe₂, and in 29 crystals whose d ln m/d ln V was 1 or more, another meta-GGA found no magnetic order in half, and typically differed by a factor of two in the rest."}, "notes": ["The remaining notes are on the crystal's structure and ground state.", "r²SCAN can give a metal moments that are too large, or that the real one lacks, and can choose the wrong order."], "caution": "Some of these results are doubtful; see the notes after them.", "values": {"log_moment_slope_with_log_volume": 0.35, "hydrostatic_bulk_modulus_GPa": 175}, "structure": {"cell": {"a": 2.825, "c": 10.477}, "sites": [["Ni", "1a", 0, 0, 0], ["Pd", "2g", 0, 0, 0.342], ["Pd", "2h", 0.5, 0.5, 0.1536], ["Zn", "1d", 0.5, 0.5, 0.5]], "relaxed_in": "r²SCAN", "starting_structure": "a calculated one from the Alexandria database"}, "ground_state": {"method": "r²SCAN", "program": "dft", "energy_above_hull_meV_per_atom": 16, "magnetic_order": "antiferromagnetic", "kind_of_order_is_decided_in_this_method": false}, "notes_on_the_results": {"notes": ["With 2% less and more volume (steps of 0.02 in ln V), and the shape and atoms relaxed, in the same magnetic order, the pressure changes by +3.70 and −3.32 GPa, which is a bulk modulus of 175 GPa. Each 1% of volume changes a by 0.36% and c by 0.29%.", "The integral of the spin density's size, which is 0.32 μB per atom, changes by −0.70% when squeezed and by +0.69% when stretched, so d ln m/d ln V is 0.35.", "Its elastic constants didn't settle whether the structure is mechanically stable, and these results are for it with its symmetry kept.", "The remaining notes are on the crystal's structure and ground state.", "The magnetic order is undecided, since the lowest states are too close to rank with confidence."]}, "run_times": {"this_property": ["r²SCAN relaxation in a fixed cell, 5 runs (12 atoms, 676 k-points, spin-polarised): from 19 s to 47 s (both of those: 3 steps) on 16 vCPUs (AMD EPYC), summing to 2.6 min."]}}